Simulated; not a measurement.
{"formula": "Y8CAs3Te3", "space_group": "R-3m", "property": "relaxed structure and formation energy", "method": {"name": "r²SCAN+rVV10", "program": "dft"}, "notes": ["A learned potential took the relaxation's first steps, and DFT finished it. No distortion of lower symmetry was looked for, except any that an order of spins or orbitals brings, so the crystal may be unstable against one.", "The values with spin–orbit coupling rest on a further run, with no atom moved. All the others leave it out.", "The hull is built from a list of measured and predicted phases of these elements, in the same method. Most of those were relaxed by a learned potential and then loosely by DFT, which in a few left the potential's cell as it was.", "In our tests the cohesive energies of 22 transition metals missed by 0.4 eV per atom on average, and a compound carries its elements' errors in proportion.", "The states at the Fermi level are averaged over about 0.1 eV.", "A label such as Y1 counts that element's sites, in the structure's order.", "Our list of phases has no other structure of this formula, so none was compared."], "values": {"formation_energy_eV_per_atom": -1.427, "energy_above_hull_meV_per_atom": 88, "cohesive_energy_eV_per_atom": 5.37, "band_gap_eV": 0.0, "states_at_fermi_level_per_eV_per_atom": 0.64, "unenhanced_sommerfeld_coefficient_mJ_per_K2_per_mol_of_atoms": 1.51, "density_g_per_cm3": 5.42, "volume_Å3_per_atom": 27.2, "magnetic_order": "none", "formation_energy_with_spin_orbit_eV_per_atom": -1.424, "band_gap_with_spin_orbit_eV": 0.0, "states_at_fermi_level_with_spin_orbit_per_eV_per_atom": 0.64, "dimensions_of_bonding": 3, "is_polar": false, "nearest_neighbours_Å": {"Y–C": 2.55, "Y–As": 2.81, "Y–Te": 3.08}, "neighbours": {"Y1": "3 As at 2.81 Å and 3 Te at 3.09 Å [YAs₃Te₃ octahedron, angles 83 to 94°]", "Y2": "1 C at 2.55 Å, 2 As at 2.86 Å, 2 Te at 3.08 Å and 4 Y (2 at 3.53 and 2 at 3.69 Å)", "C": "6 Y at 2.55 Å", "As": "6 Y (2 at 2.81 and 4 at 2.86 Å)", "Te": "6 Y (4 at 3.08 and 2 at 3.09 Å)"}, "lowest_mixture_of_other_formulas": [{"formula": "Y2AsTe", "space_group": "P6_3/mmc", "share_of_atoms": 0.8, "formation_energy_eV_per_atom": -1.787, "structure_is_by_analogy": true}, {"formula": "Y2C", "space_group": "R-3m", "share_of_atoms": 0.2, "formation_energy_eV_per_atom": -0.428, "structure_is_from": "the Materials Project"}], "energy_above_that_mixture_meV_per_atom": 88}, "structure": {"cell": {"a": 8.191, "c": 21.066}, "sites": [["Y", "6c", 0, 0, 0.2614], ["Y", "18h", 0.15, 0.85, 0.0668], ["C", "3a", 0, 0, 0], ["As", "9e", 0.5, 0, 0], ["Te", "9d", 0.5, 0, 0.5]], "relaxed_in": "r²SCAN+rVV10", "before_relaxation": {"source": "a calculated one from the Alexandria database", "space_group": "R-3m", "cell": {"a": 8.24, "c": 21.328}, "sites": [["Y", "6c", 0, 0, 0.262], ["Y", "18h", 0.1479, 0.8521, 0.0656], ["C", "3a", 0, 0, 0], ["As", "9e", 0.5, 0, 0], ["Te", "9d", 0.5, 0, 0.5]]}}, "notes_on_the_results": {"notes": ["Through its 3 As and 3 Te, Y1 shares edges with 12 Y, and corners with 6 Y (Y–As/Te–Y 180°). Through its 1 C, 2 As and 2 Te, Y2 shares edges with 8 Y, and corners with 9 Y (Y–As/Te/C–Y 104 to 180°).", "The formation energy is relative to hcp Y (ferromagnetic in r²SCAN+rVV10, unlike the real metal; the moments lower that metal by about 40 meV per Y atom), graphite, grey As and trigonal Te.", "No lower state came from starting with parallel or opposed spins. The relaxation ended with a net 0.17 μB in its cell of 15 atoms, which counts as only a trace, so the final run had no spin."], "on_the_method": {"known_error": "On compounds with a large volume per atom in our tests, it missed measured formation enthalpies by 0.06 eV per atom and volumes by 1.7% on average. Its competing phases and elements may have used any of our builds. Put on one zero, their energies agreed within 0.13 meV per atom in nine of ten, but about one magnetic run in fifty ended in another state."}}, "run_times": {"relaxation_and_ground_state": ["The learned potential PET-MAD, first guess at the structure, which DFT may not use (15 atoms): 10 s on 4 vCPUs (AMD EPYC).", "r²SCAN+rVV10 single point, 3 runs (15 atoms): from 11 s (98 k-points, light settings) to 24 s (3×3×3 k-mesh, spin-polarised) on 4 vCPUs (Intel Xeon), summing to 56 s.", "r²SCAN+rVV10 single point, 9 runs: from 11 s (15 atoms, 108 k-points, spin-polarised, light settings) to 43 s (30 atoms, 49 k-points, spin-polarised, light settings) on 16 vCPUs, summing to 3.6 min.", "r²SCAN+rVV10 relaxation, 2 runs (15 atoms, 98 k-points, spin-polarised, 5 steps): 50 to 79 s each on 16 vCPUs (Intel Xeon).", "r²SCAN+rVV10 single point with band energies (15 atoms, 5×5×5 k-mesh, bands at 65 k-points): 21 s on 16 vCPUs (Intel Xeon).", "r²SCAN+rVV10 single point with density of states (15 atoms, 4×4×4 k-mesh, 8×8×8 k-mesh for the density of states): 14 s on 16 vCPUs (Intel Xeon).", "r²SCAN+rVV10+SOC single point with density of states (15 atoms, 4×4×4 k-mesh, 8×8×8 k-mesh for the density of states): 70 s on 16 vCPUs (Intel Xeon).", "Together these used 2.1 vCPU-hours."]}}